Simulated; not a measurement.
{"formula": "TlNpF5", "space_group": "Immm", "property": "Mössbauer parameters", "of": {"nucleus": "237Np"}, "method": {"name": "r²SCAN", "program": "dft", "known_error": "In our tests its isomer shifts missed 6 measured ones by 6 mm/s on average, of a range of 92."}, "notes": ["The parameters are for atoms at rest. They are calculated with harder PAW data than usual. Velocities are for the γ ray of 59.54 keV. They are calculated without the U, on the structure and in the magnetic order that r²SCAN+U gave. The coupling is eQVzz, for the ground level's tabulated quadrupole moment Q of +3886 mb (Stone, IAEA, INDC(NDS)-0833, 2021).", "The isomer shift is against NpAl₂, from the density at the nucleus by a straight line that is fitted to the measured shifts of 6 sites. So few sites, of which only one is in a metal, make the known error itself unsure. The one of Np(VI) was missed by 16 mm/s when it was left out of the fit. We haven't compared this nucleus's calculated couplings with measured ones.", "Spin–orbit coupling is left out, which can move the gradients at and beside Tl and Np. In our tests it moved some heavy elements' by next to nothing, and Bi's in Bi₂Se₃ by over half.", "The gradients are those of the magnetic state, whose order, uneven filling of the orbitals or slight distortion can give a site a gradient or an asymmetry that the structure's symmetry forbids.", "The remaining notes are on the crystal's structure and ground state.", "The ground state's moments on neptunium are the spins alone, without the orbital moments that spin–orbit coupling brings. The real moments on neptunium, and their order, may be quite different, or they may vanish.", "With spin–orbit coupling a gap in r²SCAN+U is usually too narrow, so it needn't be nearer the real one than the gap without.", "r²SCAN+U can choose the wrong magnetic order, or give one to a crystal that really has none."], "caution": "The crystal's structure or ground state is in some doubt; see the notes after the results.", "values": {"sites": {"Np": {"isomer_shift_mm_per_s": -4, "quadrupole_coupling_mm_per_s": null}}}, "structure": {"cell": {"a": 4.545, "b": 7.777, "c": 9.645}, "sites": [["Tl", "2a", 0, 0, 0], ["Np", "2c", 0.5, 0.5, 0], ["F", "2d", 0.5, 0, 0.5], ["F", "4h", 0, 0.2763, 0.5], ["F", "4i", 0, 0, 0.2806]], "relaxed_in": "r²SCAN+U (U = 1 eV on Np)", "starting_structure": "a calculated one from the Alexandria database"}, "ground_state": {"method": "r²SCAN+U", "program": "dft", "energy_above_hull_meV_per_atom": 107, "magnetic_order": "antiferromagnetic"}, "notes_on_the_results": {"notes": ["At Np the calculation gives a quadrupole coupling eQVzz of +56.94 mm/s, from Vzz = +29.1 along a (towards a neighbouring F) and η = 0.17, with Vzz in 10²¹ V/m².", "No quadrupole coupling is given as a value, since the f shell may be partly filled, and this calculation can't be relied on for which of its orbitals are filled.", "No hyperfine field is given, since at Np it usually comes mostly from the 5f electrons' orbital moment, which needs spin–orbit coupling.", "The remaining notes are on the crystal's structure and ground state.", "The crystal lies 107 meV per atom above another structure of this formula, one built by analogy with a form of TlThF₅, in space group P2_1/c.", "The electrons with a U may settle in several states, and this is the lowest that a search found in this cell."]}, "run_times": {"this_property": ["r²SCAN single point (14 atoms, 32 k-points, spin-polarised): 20 s on 4 vCPUs (AMD EPYC).", "r²SCAN single point (14 atoms, 128 k-points, spin-polarised): 27 s on 16 vCPUs (AMD EPYC).", "r²SCAN single point with electric field gradients (14 atoms, 128 k-points, spin-polarised, 800 eV cutoff): 68 s on 16 vCPUs (Intel Xeon).", "Together these used 27 vCPU-minutes."]}}